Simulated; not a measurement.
{"material": "amorphous Zn₄₀In₂₈Hf₁₈Ge₁₄ oxide", "nominal_atomic_percent": {"Ge": 5.69, "Hf": 7.32, "In": 11.38, "O": 59.35, "Zn": 16.26}, "how_its_cells_were_made": "The learned potential PET-MAD-S 1.6 cooled 6 melts of about 100 atoms (starting temperature 3000 to 3700 K) at 65 to 81 K/ps, with its pressure corrected to DFT's, to 45% of their starting temperature, and then to 300 K in a few ps. VASP, in r²SCAN+rVV10 without spin, then relaxed each glass's atoms and volume at 0 K. Springs kept the hot anions from pairing. So fast a quench leaves more disorder than a real glass has, and the composition may really crystallise or unmix.", "cell": "Number 2 of 6. One cell's values scatter about the glass's.", "atoms_in_the_cell": {"Ge": 5, "Hf": 8, "In": 12, "O": 61, "Zn": 17}, "structure": {"method": "A learned potential's quench, last relaxed in r²SCAN+rVV10 by our DFT code.", "cubic_cell_side_angstrom": 11.007, "positions_angstrom": {"Ge": [[4.67, 6.08, 7.35], [10.34, 1.6, 7.76], [0.92, 4.53, 9.7], [4.13, 0.28, 8.24], [6.42, 6.32, 4.79]], "Hf": [[6.21, 6.67, 9.82], [10.51, 2.57, 2.44], [5.06, 5.12, 2.05], [9.61, 0.32, 10.5], [3.4, 1.97, 10.66], [10.06, 4.62, 5.52], [8.74, 10.58, 2.97], [6.61, 2.58, 3.25]], "In": [[2.9, 2.71, 3.2], [10.05, 9.54, 6.77], [6.86, 9.49, 8.78], [1.35, 9.85, 9.14], [1.41, 0.01, 1.52], [0.92, 1.52, 5.26], [1.19, 7.05, 6.37], [3.81, 8.8, 5.99], [6.25, 0.25, 0.51], [10.97, 5.72, 2.37], [2.64, 3.46, 7.12], [8.57, 4.06, 8.44]], "O": [[6.69, 1.97, 5.24], [3.31, 1.34, 1.57], [10.21, 4.64, 9.64], [4.38, 4.47, 6.66], [8.32, 8.88, 7.55], [10.65, 10.28, 2.97], [1.19, 1.38, 3.2], [8.27, 10.87, 1.01], [10.49, 8.22, 5.21], [7.59, 7.51, 5.22], [2.23, 8.14, 4.83], [4.98, 6.9, 5.68], [3.63, 1.96, 8.44], [4.78, 3.52, 3.41], [5.18, 8.39, 9.17], [5.75, 0.08, 7.51], [6.72, 3.26, 8.07], [7.48, 5.0, 10.12], [2.33, 8.38, 10.34], [0.57, 8.46, 7.77], [7.56, 8.12, 10.35], [5.97, 0.85, 2.57], [1.27, 3.93, 2.4], [4.43, 5.78, 9.16], [7.6, 0.18, 9.67], [0.9, 5.14, 5.72], [0.93, 2.21, 7.38], [1.45, 5.87, 10.78], [2.95, 10.23, 7.51], [8.22, 8.61, 2.48], [10.46, 2.91, 4.5], [8.63, 1.74, 3.08], [4.77, 10.1, 4.74], [5.54, 6.54, 0.66], [10.54, 10.94, 8.56], [3.19, 7.21, 7.36], [9.77, 4.13, 1.58], [6.96, 4.66, 4.93], [3.3, 5.95, 2.42], [1.89, 0.38, 10.48], [4.15, 3.89, 0.57], [10.6, 9.55, 10.86], [4.4, 10.94, 9.97], [9.32, 2.83, 6.79], [10.63, 1.27, 0.93], [2.76, 2.39, 5.3], [9.66, 5.77, 3.97], [5.3, 9.5, 1.22], [0.89, 7.55, 2.36], [5.63, 1.98, 10.52], [6.0, 6.62, 3.13], [6.46, 6.28, 7.76], [6.79, 3.91, 1.76], [2.68, 9.64, 2.46], [8.08, 10.64, 4.85], [1.77, 3.18, 10.42], [1.76, 5.02, 8.25], [10.3, 0.53, 6.13], [9.96, 6.8, 0.77], [9.23, 5.55, 7.09], [9.47, 2.06, 9.27]], "Zn": [[9.06, 5.23, 0.17], [6.25, 3.71, 10.87], [4.09, 9.09, 10.72], [6.43, 8.02, 1.8], [6.26, 0.02, 5.44], [0.71, 7.78, 0.39], [2.8, 7.71, 2.86], [0.71, 8.93, 3.8], [8.11, 7.07, 7.04], [2.75, 6.73, 9.35], [4.39, 10.5, 2.83], [8.69, 1.58, 5.26], [6.07, 3.53, 6.29], [6.66, 1.58, 8.75], [9.02, 8.45, 0.55], [2.46, 4.79, 1.03], [9.05, 7.63, 4.0]]}}, "density": {"method": "The volume that VASP's r²SCAN+rVV10 gave after the learned potential's quench.", "known_error": "It was 4% from the measured density (root mean square) in 45 oxide glasses and dense films.", "g_per_cm3": 6.55}, "thermal_conductivity": {"method": "Calculated by the harmonic theory of Allen and Feldman, in r²SCAN+rVV10 without spin, by our plane-wave PAW DFT code. That relaxed the cell's atoms again at its volume, to 0.003 eV/Å, and found its force constants by perturbation theory, at 500 eV and Γ. They were interpolated to 4×4×4 wavevectors, with the long-ranged forces of the Born charges. A mode's diffusivity sums its couplings to the others by the heat flux, and we gave that sum's delta function a Gaussian's standard deviation of 0.96 meV, which is four spacings of the lower half of the modes. The modes have Bose–Einstein statistics, and the structure is frozen at every temperature. Anharmonicity, the long free paths of sound waves, any electrons' heat and a film's interfaces are left out.", "known_error": "It usually reads low, and it failed its check on films. For about 55 bulk oxide glasses at room temperature, it gave a median 0.8 of the measured value, and 0.65 to 1.1 for eight in ten. About a quarter of those were measured as diffusivities, which we multiplied by our own heat capacities. For 19 oxide and nitride films the median was 0.8 too, but that range was 0.5 to 1.6, and it predicted the changes between one laboratory's films no better than assuming none. In–Zn and In–Ga–Zn oxides read 0.45 to 0.75, and no oxide of Hf or Zr could be checked. Other temperatures are nearly unchecked, and the cold values can be much lower still, as Si₃N₄'s was at 100 K.", "at_300_k_w_per_m_k": 0.73, "along_x_y_and_z_at_300_k_w_per_m_k": [0.708, 0.731, 0.751], "by_temperature_w_per_m_k": {"100 K": 0.421, "150 K": 0.544, "200 K": 0.629, "250 K": 0.689, "300 K": 0.73, "400 K": 0.781, "500 K": 0.809, "600 K": 0.825}}, "dielectric_response": {"method": "Perturbation theory in r²SCAN+rVV10 by our DFT code, on a shifted 2×2×2 mesh, with the ions' part from the harmonic modes at Γ. One soft mode can dominate that part in a cell.", "known_error": "These weren't themselves checked against measurements. In 356 oxide cells both constants were a median 2% above those of a method in VASP, whose static constant erred by about 25% against measured oxides. That one was 1.6 to 1.8 times too high for five of nine films with much La or Zr, and only 0.4 to 0.6 of the four highest measured constants, those of Nb₂O₅, SrTa₂O₆, LaLuO₃ and a bismuth borate.", "electronic_dielectric_constant": 4.0, "static_dielectric_constant": 15.0, "mean_born_charges_e": {"Ge": 3.38, "Hf": 4.71, "In": 3.24, "O": -2.13, "Zn": 2.15}}, "run_times": ["r²SCAN+rVV10 relaxation, perturbation theory with a field and Allen–Feldman sums in our DFT code (103 atoms): 669 s on 16 vCPUs (AMD EPYC)."]}